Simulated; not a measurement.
{"formula": "Ti4NbRu5", "space_group": "P4/mmm", "property": "Mössbauer parameters", "of": {"nucleus": "99Ru"}, "method": {"name": "r²SCAN", "program": "dft", "known_error": "In our tests its isomer shifts missed 11 measured ones by 0.06 mm/s on average, of a range of 1.9."}, "notes": ["The parameters are for atoms at rest. Velocities are for the γ ray of 89.4 keV. The coupling is eQVzz, for the excited level's tabulated quadrupole moment Q of +231 mb (Stone, IAEA, INDC(NDS)-0833, 2021). A site's number counts its element's sites in the structure's order.", "The isomer shift is against Ru metal, from the density at the nucleus by a straight line that is fitted to the measured shifts of 11 sites. Four of those are complex ions, which we calculated in salts of our own choice. We haven't compared this nucleus's calculated couplings with measured ones."], "caution": "Some of these results are doubtful; see the notes after them.", "values": {"sites": {"Ru1": {"isomer_shift_mm_per_s": 0.02, "quadrupole_coupling_mm_per_s": null}, "Ru2": {"isomer_shift_mm_per_s": 0.04, "quadrupole_coupling_mm_per_s": 0.1, "Vzz_1e21_V_per_m2": 1.28, "asymmetry": 0, "Vzz_axis": "along c"}, "Ru3": {"isomer_shift_mm_per_s": 0.02, "quadrupole_coupling_mm_per_s": 0.02}}, "mean_isomer_shift_mm_per_s": 0.03}, "structure": {"cell": {"a": 3.079, "c": 15.471}, "sites": [["Ti", "2g", 0, 0, 0.2045], ["Ti", "2g", 0, 0, 0.4015], ["Nb", "1a", 0, 0, 0], ["Ru", "1d", 0.5, 0.5, 0.5], ["Ru", "2h", 0.5, 0.5, 0.1058], ["Ru", "2h", 0.5, 0.5, 0.3021]], "relaxed_in": "r²SCAN", "starting_structure": "a calculated one from the Alexandria database"}, "ground_state": {"method": "r²SCAN", "program": "dft", "energy_above_hull_meV_per_atom": 8, "magnetic_order": "none"}, "notes_on_the_results": {"notes": ["At Ru1 the calculation gives a quadrupole coupling eQVzz of 0.00 mm/s, from Vzz = +0.041 along c and η = 0 (a coarser mesh of k-points changes it by 0.01 mm/s), with Vzz in 10²¹ V/m². The mesh changes the quadrupole coupling by more than its size, so it isn't given as a value.", "At Ru3, a coarser mesh of k-points changes the quadrupole coupling by 0.01 mm/s.", "So its gradient, in 10²¹ V/m², isn't given as a value: Vzz = +0.32 along c and η = 0.", "By Löwdin's projections, Ru1's d orbitals hold 7.42 electrons, and dxy + dx²−y² − (dxz + dyz)/2 − dz² is 0.00, with z along the axis of Vzz; Ru2's d orbitals hold 7.37 electrons, and dxy + dx²−y² − (dxz + dyz)/2 − dz² is 0.00, with z along the axis of Vzz; Ru3's d orbitals hold 7.42 electrons, and dxy + dx²−y² − (dxz + dyz)/2 − dz² is 0.00, with z along the axis of Vzz. These counts move charge from anions to cations, so they compare only between sites with like neighbours, and to about 0.03 electron. A positive imbalance makes Vzz more positive, but uneven p orbitals, which aren't counted, often outweigh it."]}, "run_times": {"this_property": ["r²SCAN single point with electric field gradients, 2 runs (10 atoms): 17 s (1,350 k-points) and 22 s (2,704 k-points) on 16 vCPUs (AMD EPYC).", "r²SCAN single point (10 atoms, 576 k-points): 25 s on 4 vCPUs (AMD EPYC).", "Together these used 12 vCPU-minutes."]}}